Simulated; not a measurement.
{"formula": "BP", "space_group": "F-43m", "property": "point defect", "of": {"defect": "S on P's site"}, "method": {"name": "HSE06 supercell at one k-point, with the atoms relaxed from where r²SCAN left them after a search in PBEsol, and corrected for its size, with r²SCAN's changes of energy in a larger supercell of 128 atoms", "program": "VASP 6.6.1, with our DFT code for the band gap and the permittivities, and pydefect 0.10.1 for the correction", "known_error": "Twenty donors' levels were 0.13 eV from measured ones on average, but the eight deeper than 0.1 eV were 0.3 off and the worst 1.2; those tests had no larger supercell and no relaxation in the hybrid."}, "notes": ["Charges from +1 to −1 were calculated, in a supercell of 54 atoms whose images lie 9.6 Å apart. There, at one mean-value k-point, away from Γ, VASP relaxed eight defect structures with PBEsol, and then, with r²SCAN, the best at each charge that the defect held. A relaxation stops, often at its first step in the second functional, once it is predicted to gain under 4 meV more in the first or 8 meV in the second, and that gain is counted. One that runs out of steps may have up to 50 meV left. The size correction (after Kumagai and Oba) uses a static permittivity of 8.8.", "A DX centre isn't ruled out, since the search has missed that deep state of charge −1 in other such donors. Only the nearest neighbours are listed, so longer bonds may be left out.", "A shallow level's depth isn't the hybrid's own, since the model takes its mass and permittivity from the study in r²SCAN.", "The remaining notes are on the crystal's structure and ground state.", "The gap in r²SCAN is typically 20 to 30% too narrow, by our tests."], "structure": {"cell": {"a": 4.537}, "sites": [["B", "4a", 0, 0, 0], ["P", "4c", 0.25, 0.25, 0.25]], "relaxed_in": "r²SCAN", "starting_structure": "a measured one from the Crystallography Open Database"}, "values": {"host_band_gap_eV": 1.96, "stable_charges": [1, 0], "further_charges_may_be_stable": true, "transition_levels": [{"charges": "+1/0", "above_valence_band_eV": 1.91, "below_conduction_band_eV": 0.06, "kind": "shallow donor"}]}, "ground_state": {"method": "r²SCAN", "program": "our DFT code", "energy_above_hull_meV_per_atom": 0, "magnetic_order": "none"}, "notes_on_the_results": {"notes": ["VASP then relaxed the perfect cell and three of the defect's structures in HSE06, on the same lattice. The perfect cell's atoms hardly moved. The valence-band top is the perfect cell's highest level, moved by r²SCAN's step from its k-point to the true top, and the gap of 2.0 eV is HSE06's by our DFT code.", "With r²SCAN, VASP also relaxed the states that are stable or nearly so in a larger supercell, of 128 atoms whose images lie 12.8 Å apart, and corrected them likewise. That changed their energies by −0.01 eV at +1 and −0.07 eV at 0. HSE06 wasn't run in that cell, and its energies at those charges are given the same changes.", "As the Fermi level rises through the gap, the defect's charge goes from +1 to 0. (+1/0) is shallow: no deeper state of its electron was found, and a hydrogen-like model with a calculated band mass of 0.31 free-electron masses binds it by roughly 0.055 eV. No negative state was found to be stable in the gap (though the crossing (+1/−1) lies only 0.35 eV inside the conduction band).", "Counting from the valence-band top, the study from r²SCAN's energies, in the same gap, has (+1/0) shallow, about 0.055 eV from the conduction-band bottom by a hydrogen-like model.", "At a charge of +1, it has 4 B at 1.99 Å, where P had 4 B at 1.96 Å.", "The defect's own relaxation in HSE06 gained 0.00 eV at +1, 0.00 eV at 0 and 0.00 eV at −1."]}, "run_times": {"this_property": ["Our DFT code, r²SCAN single point (2 atoms, 7×7×7 k-mesh): 2 s on 4 vCPUs (AMD EPYC).", "Our DFT code, HSE06 single point with band energies (2 atoms, 9×9×9 k-mesh, bands at 3 k-points): 10 s on 16 vCPUs (AMD EPYC).", "Our DFT code, r²SCAN single point with band energies (2 atoms, 9×9×9 k-mesh, bands at 4 k-points): 2 s on 4 vCPUs (AMD EPYC).", "Our DFT code, r²SCAN DFPT Γ-point phonons, permittivity and Born charges with their ground state (2 atoms, 7×7×7 k-mesh, 7×7×7 k-mesh for the density and further k-points of its own for the field's response): 4 s on 4 vCPUs (AMD EPYC).", "pydefect, finite-size charge corrections, 11 runs: 2 s each on 4 vCPUs, summing to 22 s.", "Its runs, timed or not, include those on the perfect crystal, and the semilocal search for the defect's structures."]}}